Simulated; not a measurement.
{"formula": "TaVMo2", "space_group": "Pmma", "property": "plasma frequency and Fermi velocity", "method": {"name": "r²SCAN", "program": "The DFT code and BoltzTraP2 26.3.1", "known_error": "In our tests on 28 metals, its plasma frequencies missed the measured ones by 13% in the median and were mostly too high, most of all in the magnets Fe and FeSn, at 1.7 and 2.6 times the measured."}, "notes": ["BoltzTraP2 interpolated the bands from 1881 irreducible k-points. The sums over the Fermi surface are at 300 K, without spin–orbit coupling. The plasma frequency is Drude's, unscreened. All electrons are taken to have one mean free path λ, which isn't calculated. Correlations that make electrons heavier are left out."], "structure": {"cell": {"a": 4.48, "b": 3.151, "c": 8.793}, "sites": [["Ta", "2e", 0.25, 0, 0.1295], ["V", "2e", 0.25, 0, 0.6204], ["Mo", "2f", 0.25, 0.5, 0.3856], ["Mo", "2f", 0.25, 0.5, 0.8659]], "relaxed_in": "r²SCAN", "starting_structure": "a calculated one from the Alexandria database"}, "values": {"plasma_frequency_eV": 7.05, "rms_fermi_velocity_1e5_m_per_s": 6.71, "resistivity_times_mean_free_path_1e-16_ohm_m2": 7.32, "lowest_plasma_frequency_eV": 6.11, "highest_plasma_frequency_eV": 7.75, "resistivity_times_mean_free_path_along_best_axis_1e-16_ohm_m2": 6.21, "resistivity_times_mean_free_path_along_worst_axis_1e-16_ohm_m2": 9.56}, "ground_state": {"method": "r²SCAN", "program": "dft", "energy_above_hull_meV_per_atom": 38, "magnetic_order": "none"}, "notes_on_the_results": {"notes": ["The plasma frequency is 7.75 eV along b, 7.20 along a and 6.11 along c, with a root mean square of 7.05. On their own k-mesh, these sums have 0.66 states per eV and atom at the Fermi level.", "The resistivity times λ is 6.21 × 10⁻¹⁶ Ω m² along b, 6.94 along a and 9.56 along c, with a harmonic mean of 7.32."]}, "run_times": {"this_property": ["r²SCAN single point with band energies (8 atoms, 378 k-points, bands at 115 k-points): 12 s on 4 vCPUs (AMD EPYC).", "r²SCAN single point with band energies, 7 runs (8 atoms, 378 k-points): from 9 s (bands at 288 k-points) to 37 s (bands at 320 k-points) on 16 vCPUs, summing to 97 s.", "BoltzTraP2, band interpolation and Boltzmann transport, 4 runs (8 atoms): from 10 s (10 bands, 115 irreducible k-points) to 29 s (11 bands, 1,881 irreducible k-points) on 4 vCPUs (AMD EPYC), summing to 64 s.", "Together these used 31 vCPU-minutes."]}}